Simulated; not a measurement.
{"formula": "LaPdBN", "space_group": "P4/nmm", "property": "optical response and colour of a metal", "method": {"name": "r²SCAN", "program": "dft", "known_error": "In our tests on 21 metals, its reflectance near 633 nm missed the measured one by 4 percentage points in the median, but by 19 to 28 in copper, TiN and AuAl₂, and in an earlier test by 38 in VN."}, "notes": ["The spectrum is that of independent particles, without local fields or spin–orbit coupling. The free electrons' damping isn't calculated, but taken as 0.1 eV. The transitions between bands are smeared by 0.1 eV, and their lifetimes, which would smooth peaks and dips, are left out.", "A reflectance is a flat surface's at normal incidence, and the colour is that of its mirror reflection in daylight. They and ε are means over polarisations. The film is free-standing and has that mean ε, and the sunlight is AM1.5G. The sphere is far smaller than the wavelength, and a value for a range is a mean over photon energy. The dip is the lowest clear local minimum from 390 to 750 nm, and its place is only rough.", "r²SCAN misplaces the f levels of La, so the transitions from or to them are unreliable.", "The lowest plasmon is taken as the first energy at which ε₁ rises through zero with an ε₂ under 2, or under 5 if that zero is sharp. The strongest peak of energy loss can lie far higher. Over 8 eV ε₁ often grazes zero, so the plasmon can be many eV wide, and another zero could have counted. Its energy hasn't been tested against measurement."], "structure": {"origin_choice": 2, "cell": {"a": 3.851, "c": 7.814}, "sites": [["La", "2c", 0.25, 0.25, 0.3334], ["Pd", "2a", 0.75, 0.25, 0], ["B", "2c", 0.25, 0.25, 0.8353], ["N", "2c", 0.25, 0.25, 0.6547]], "relaxed_in": "r²SCAN", "starting_structure": "a calculated one from the Alexandria database"}, "values": {"unscreened_plasma_energy_of_free_electrons_eV": 4.67, "least_unscreened_plasma_energy_over_polarisations_eV": 4.48, "polarisation_of_plasmon_and_onset": "none, as they are those of the mean ε", "lowest_plasmon_eV": 12.78, "interband_onset_eV": null, "reflectance_percent": {"450 nm": 29, "550 nm": 22, "633 nm": 36, "650 nm": 40}, "permittivity_at_633_nm": {"ε1": -0.99, "ε2": 4.9}, "dip_in_reflectance": {"wavelength_nm": 530, "reflectance_percent": 22}, "interband_ε2": {"0.5 eV": 30, "0.75 eV": 17, "1 eV": 14, "1.25 eV": 13, "1.5 eV": 7.1, "2 eV": 4.5, "3 eV": 8.8, "5 eV": 5.3}, "plasmonic_quality_−ε1/ε2_at_633_nm": 0.2, "colour_CIELAB": {"L*": 57, "a*": 16, "b*": -6, "C*": 17}, "sunlight_absorbed_by_an_opaque_piece_percent": 49, "daylight_through_a_10_nm_film_percent": 63, "width_of_hyperbolic_range_eV": 0.0, "absorption_of_a_small_sphere_in_water_um2_per_um3": {"400 to 700 nm": 22, "700 to 1350 nm": 13}, "mean_interband_ε2_from_800_to_2500_nm": 15}, "ground_state": {"method": "r²SCAN", "program": "dft", "energy_above_hull_meV_per_atom": 50, "magnetic_order": "none"}, "notes_on_the_results": {"notes": ["The free electrons' plasma energy is 4.67 eV (4.8 across c and 4.5 along c). The mean ε₁ first rises through zero at 2.05 eV, but with an ε₂ of 4.6 that is too damped to count as a plasmon. With such a loss a zero counts only if its width is under a fifth of its energy, and this one's width is 0.85 eV. The lowest zero that is sharp, or has little loss, is the plasmon at 12.78 eV.", "Up to 8 eV, the mean ε₂ of the transitions between bands has a local peak of 8.7 at 3.1 eV. It is already over 1 at 0.3 eV, the lowest energy that is looked at, so no onset is given. A clear window, in which it stays under 1 just above the plasmon, is looked for only where the plasmon lies under 5 eV.", "At 633 nm, depending on the polarisation, it reflects 33% across c and 43% along c, a contrast of 10 points.", "Between 0.5 and 5 eV, a small sphere of it in water absorbs with its most prominent peak at 1.90 eV, where its cross-section for each volume is 34 μm² per μm³ and ε is −3.0 + 5.0i for the polarisation that absorbs most. By 5 eV that cross-section has risen further, to 47. The sphere's plasmon needs ε₁ near −3.5 and a small ε₂.", "From 3.63 eV to 4.88 eV, ε₁ is negative for one polarisation and positive for another, and that is the widest of several such stretches. But to count as hyperbolic it has to be larger in size than ε₂ in both, and no such range is 0.05 eV wide. Within that stretch it comes nearest at 4.60 eV, where ε is 3.0 + 5.1i across c and −0.75 + 6.8i along c."]}, "run_times": {"this_property": ["r²SCAN single point with independent-particle optics (8 atoms, 512 k-points, 110 bands, k·p interpolation between the k-points): 1.7 min on 4 vCPUs (Intel Xeon)."]}}